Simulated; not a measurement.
{"formula": "Y2Fe2RhIr2B4", "space_group": "Fmmm", "property": "electric field gradients and quadrupole couplings", "method": {"name": "r²SCAN", "program": "dft", "known_error": "These runs use's own PAW data, which differ from the ground state's."}, "notes": ["The gradients are for atoms at rest. Vzz is the tensor's principal value of largest size. A coupling is the size of eQVzz/h, for the isotope's tabulated quadrupole moment Q (Stone, IAEA, INDC(NDS)-0833, 2021).", "Spin–orbit coupling is left out, which can move the gradients at and beside Ir. In our tests it moved some heavy elements' by next to nothing, and Bi's in Bi₂Se₃ by over half.", "The remaining notes are on the crystal's structure and ground state.", "r²SCAN puts the magnetic metals Cr, Fe and Co too low in energy beside many of their compounds, so one that has been made can seem unstable, most of all where that element is among its competing phases."], "caution": "Some of these results are doubtful; see the notes after them.", "values": {"sites": {"Y": {"Vzz_1e21_V_per_m2": -8.22, "asymmetry": 0.41}, "Fe": {"Vzz_1e21_V_per_m2": -0.73, "asymmetry": 0.65}, "Rh": {"Vzz_1e21_V_per_m2": 5.45, "asymmetry": 0.89}, "Ir": {"Vzz_1e21_V_per_m2": 23.4, "asymmetry": 0.05, "Vzz_axis": "at 79° to its shortest bond (to B)", "isotope": "191Ir", "quadrupole_coupling_size_MHz": 463, "highest_NQR_line_MHz": 231}, "B": {"Vzz_1e21_V_per_m2": 0.83, "asymmetry": 0.24, "isotope": "11B", "quadrupole_coupling_size_MHz": 0.812, "highest_NQR_line_MHz": 0.41}}}, "structure": {"cell": {"a": 5.338, "b": 9.491, "c": 11.033}, "sites": [["Y", "8i", 0, 0, 0.3545], ["Fe", "8f", 0.25, 0.25, 0.25], ["Rh", "4a", 0, 0, 0], ["Ir", "8e", 0.25, 0.25, 0], ["B", "16m", 0, 0.1643, 0.1404]], "relaxed_in": "r²SCAN", "starting_structure": "a calculated one from the Open Quantum Materials Database"}, "ground_state": {"method": "r²SCAN", "program": "dft", "energy_above_hull_meV_per_atom": 90, "magnetic_order": "none"}, "notes_on_the_results": {"notes": ["Among the atoms of Ir, Vzz lies along 2 different directions.", "By Löwdin's projections in the DFT code, Ir's d orbitals hold 7.86 electrons, and dxy + dx²−y² − (dxz + dyz)/2 − dz² is −0.25, with z along the axis of Vzz. These counts move charge from anions to cations, so they compare only between sites with like neighbours, and to about 0.03 electron. A positive imbalance makes Vzz more positive, but uneven p orbitals, which aren't counted, often outweigh it.", "The gradient at Ir is less sure than the known error says.", "At Y, Fe, Rh and B, a coarser mesh of k-points may change the gradient by up to a quarter, or by 0.04 × 10²¹ V/m² where it is small.", "Where the asymmetry is near 1, Vzz's sign and axis say little."]}, "run_times": {"this_property": ["r²SCAN single point with electric field gradients (11 atoms, 1,372 k-points): 92 s on 4 vCPUs (Intel Xeon).", "r²SCAN single point with electric field gradients on a coarser k-mesh as a check (11 atoms, 9×9×9 k-mesh): 74 s on 4 vCPUs (Intel Xeon).", "r²SCAN single point (11 atoms, 9×9×9 k-mesh): 10 s on 16 vCPUs (AMD EPYC).", "Together these used 14 vCPU-minutes."]}}